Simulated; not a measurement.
{"formula": "Sc5Ni4Ru", "space_group": "P4/mmm", "property": "optical response and colour of a metal", "method": {"name": "r²SCAN", "program": "dft", "known_error": "In our tests on 21 metals, its reflectance near 633 nm missed the measured one by 4 percentage points in the median, but by 19 to 28 in copper, TiN and AuAl₂, and in an earlier test by 38 in VN."}, "notes": ["The spectrum is that of independent particles, without local fields or spin–orbit coupling. The free electrons' damping isn't calculated, but taken as 0.1 eV. The transitions between bands are smeared by 0.1 eV, and their lifetimes, which would smooth peaks and dips, are left out.", "A reflectance is a flat surface's at normal incidence, and the colour is that of its mirror reflection in daylight. They and ε are means over polarisations. The film is free-standing and has that mean ε, and the sunlight is AM1.5G. The sphere is far smaller than the wavelength, and a value for a range is a mean over photon energy. The dip is the lowest clear local minimum from 390 to 750 nm, and its place is only rough.", "The lowest plasmon is taken as the first energy at which ε₁ rises through zero with an ε₂ under 2, or under 5 if that zero is sharp. The strongest peak of energy loss can lie far higher. Over 8 eV ε₁ often grazes zero, so the plasmon can be many eV wide, and another zero could have counted. Its energy hasn't been tested against measurement."], "values": {"unscreened_plasma_energy_of_free_electrons_eV": 5.3, "least_unscreened_plasma_energy_over_polarisations_eV": 5.13, "polarisation_of_plasmon_and_onset": "none, as they are those of the mean ε", "lowest_plasmon_eV": 12.85, "interband_onset_eV": null, "reflectance_percent": {"450 nm": 38, "550 nm": 35, "633 nm": 43, "650 nm": 46}, "permittivity_at_633_nm": {"ε1": -1.2, "ε2": 8.3}, "dip_in_reflectance": {"wavelength_nm": 540, "reflectance_percent": 35}, "interband_ε2": {"0.5 eV": 60, "0.75 eV": 41, "1 eV": 24, "1.25 eV": 13, "1.5 eV": 9.5, "2 eV": 7.9, "3 eV": 12, "5 eV": 12}, "plasmonic_quality_−ε1/ε2_at_633_nm": 0.15, "colour_CIELAB": {"L*": 67, "a*": 6, "b*": -2, "C*": 6}, "sunlight_absorbed_by_an_opaque_piece_percent": 41, "daylight_through_a_10_nm_film_percent": 44, "width_of_hyperbolic_range_eV": 0.0, "absorption_of_a_small_sphere_in_water_um2_per_um3": {"400 to 700 nm": 19, "700 to 1350 nm": 7.9}, "mean_interband_ε2_from_800_to_2500_nm": 27}, "structure": {"cell": {"a": 3.165, "c": 15.719}, "sites": [["Sc", "1a", 0, 0, 0], ["Sc", "2g", 0, 0, 0.1993], ["Sc", "2g", 0, 0, 0.4004], ["Ni", "2h", 0.5, 0.5, 0.1004], ["Ni", "2h", 0.5, 0.5, 0.2975], ["Ru", "1d", 0.5, 0.5, 0.5]], "relaxed_in": "r²SCAN", "starting_structure": "a calculated one from the Alexandria database"}, "ground_state": {"method": "r²SCAN", "program": "dft", "energy_above_hull_meV_per_atom": 5, "magnetic_order": "none"}, "notes_on_the_results": {"notes": ["The free electrons' plasma energy is 5.30 eV (5.1 across c and 5.6 along c). The mean ε₁ first rises through zero at 2.04 eV, but with an ε₂ of 8.2 that is too damped to count as a plasmon. The lowest zero that is sharp, or has little loss, is the plasmon at 12.85 eV.", "Up to 8 eV, the mean ε₂ of the transitions between bands has a local peak of 14 at 4.0 eV. It is already over 1 at 0.3 eV, the lowest energy that is looked at, so no onset is given. A clear window, in which it stays under 1 just above the plasmon, is looked for only where the plasmon lies under 5 eV.", "Between 0.5 and 5 eV, a small sphere of it in water absorbs with its most prominent peak at 1.94 eV, where its cross-section for each volume is 24 μm² per μm³ and ε is −2.4 + 6.7i for the polarisation that absorbs most. By 5 eV that cross-section has risen further, to 45. The sphere's plasmon needs ε₁ near −3.5 and a small ε₂.", "From 4.11 eV to 4.23 eV, ε₁ is negative for one polarisation and positive for another. But to count as hyperbolic it has to be larger in size than ε₂ in both, and no such range is 0.05 eV wide. Within that stretch it comes nearest at 4.15 eV, where ε is −0.34 + 14i across c and 0.30 + 13i along c."]}, "run_times": {"this_property": ["r²SCAN single point with independent-particle optics (10 atoms, 392 k-points, 173 bands, k·p interpolation between the k-points): 2.2 min on 4 vCPUs (AMD EPYC)."]}}